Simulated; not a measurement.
{"formula": "Zr4Co2In4Sn", "space_group": "P2/m", "property": "surface energy and work function", "of": {"face": "(0 0 1)", "termination": "half a plane of Sn, with ZrIn at 1.37 Å beneath it as cut"}, "method": {"name": "r²SCAN on a slab", "program": "dft", "known_error": "In our r²SCAN tests on four faces of Fe and Ni, work functions were 0.25 to 1.0 eV too low, and Fe's mean surface energy matched measurement; other magnets' are untested."}, "notes": ["The slab was started in the crystal's magnetic order, and no other was tried at the face.", "The surface stress is rough: in our test on one face of a metal, it went from 0.8 to 1.9 N/m with the mesh and the thickness.", "The moments are sizes, for each element's outermost atoms, however deep those lie. Each is within a sphere whose radius is about 0.4 of its atom's shortest bond, so a change in that bond at the face changes the value by that alone.", "The cut leaves half of one plane on each side, and a face that ends in a whole plane can have very different values.", "The slab is bare and stoichiometric. A learned potential (PET-OMat) chose its cut and starting positions, from which r²SCAN relaxed it. A reconstruction may have been missed, and no other thickness was tried.", "The values leave out spin–orbit coupling.", "The remaining notes are on the crystal's structure and ground state.", "r²SCAN puts the magnetic metals Cr, Fe and Co too low in energy beside many of their compounds, so one that has been made can seem unstable, most of all where that element is among its competing phases.", "r²SCAN can give a metal moments that are too large, or that the real one lacks, and can choose the wrong order."], "values": {"surface_energy_J_per_m2": 1.21, "work_function_eV": 4.27, "tensile_surface_stress_averaged_over_directions_N_per_m": 1.4, "outer_atoms_move_out_from_slab_middle_A": {"Sn": -0.01}, "moment_within_spheres_of_topmost_atoms_μB": {"Co": 1.06}, "their_moment_within_spheres_in_the_crystal_μB": {"Co": 1.24}}, "structure": {"cell": {"a": 7.446, "b": 3.258, "c": 9.246, "beta": 95.11}, "sites": [["Zr", "2m", 0.2948, 0, 0.559], ["Zr", "2m", 0.3144, 0, 0.149], ["Co", "2n", 0.4259, 0.5, 0.3667], ["In", "2n", 0.042, 0.5, 0.3315], ["In", "2n", 0.3415, 0.5, 0.8522], ["Sn", "1b", 0, 0.5, 0]], "relaxed_in": "r²SCAN", "starting_structure": "a calculated one, made by putting other elements into a structure from the Materials Project or the Crystallography Open Database and relaxing it with the learned potential PET-OMat", "slab": {"atoms": 44, "thickness_A": 18.4, "surface_cell": {"a": 3.26, "b": 14.89, "gamma": 90.0}}}, "ground_state": {"method": "r²SCAN", "program": "dft", "energy_above_hull_meV_per_atom": 22, "magnetic_order": "antiferromagnetic"}, "notes_on_the_results": {"notes": ["The cut breaks 16.5 Zr–In (3.21 Å), 8.2 In–Sn (2.99 to 3.05 Å), 8.2 Zr–Sn (3.08 Å) and 4.1 In–In (3.45 Å) bonds per nm², for the two new faces together.", "Another cut of this face gives 1.21 J/m², as the mean of its two sides."]}, "run_times": {"this_property": ["The learned potential PET-OMat, first guess at the structure, which DFT may not use (22 atoms): 10 s on 4 vCPUs (AMD EPYC).", "The learned potential PET-OMat, screening and relaxations of candidate slabs, 3 runs (at most 96 atoms): from 55 s (1 face) to 3.1 min (12 faces) on 16 vCPUs, summing to 5.0 min.", "r²SCAN relaxation in a fixed cell, 7 runs (spin-polarised, cell with vacuum): from 92 s (22 atoms, 48 k-points, 5 steps) to 4.8 min (44 atoms, 36 k-points, 5 steps) on 16 vCPUs, summing to 19 min.", "r²SCAN single point, 9 runs (spin-polarised): from 81 s (22 atoms, 544 k-points) to 7.2 min (44 atoms, 68 k-points, cell with vacuum) on 16 vCPUs, summing to 30 min.", "Together these used 14 vCPU-hours.", "These runs were for 5 cuts of its faces together."]}}